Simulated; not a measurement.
{"formula": "AgInSiS4", "space_group": "I-4", "property": "spin–orbit splittings at the band edges", "method": {"name": "r²SCAN with spin–orbit coupling", "program": "dft", "known_error": "In our tests on 11 semiconductors with no atom heavier than tellurium, r²SCAN's split-off energies were typically 5% under the measured ones (in Carrier and Wei, arXiv:cond-mat/0403409), while its gaps are usually too narrow, and its spin splittings have had only one test against measurement (Sakano et al., arXiv:1205.3005)."}, "notes": ["The bands, and so the gap, were made self-consistent with spin–orbit coupling, with no atom moved.", "Coordinates of k are in the reciprocal axes of the conventional cell.", "The remaining notes are on the crystal's structure and ground state.", "r²SCAN puts Cu's and Ag's filled d levels too high, so such a compound's gap is typically 0.6 to 1.1 eV too narrow, and can close."], "structure": {"cell": {"a": 5.912, "c": 9.697}, "sites": [["Ag", "2a", 0, 0, 0], ["In", "2b", 0, 0, 0.5], ["Si", "2c", 0, 0.5, 0.25], ["S", "8g", 0.2177, 0.2729, 0.3575]], "relaxed_in": "r²SCAN", "starting_structure": "a calculated one, made by putting other elements into a structure from the Materials Project or the Crystallography Open Database and relaxing it with the learned potential PET-OMat"}, "values": {"r²SCAN_gap_without_the_coupling_eV": 2.23, "r²SCAN_gap_with_the_coupling_eV": 2.23, "valence_top_at": "zone-boundary point k = (0.5, 0.5, 0)", "conduction_bottom_at": "Γ", "valence_spin_splitting_meV": 0, "valence_spin_splitting_coefficient_α_eV_Å": "under 0.05", "conduction_spin_splitting_meV": 0, "conduction_spin_splitting_coefficient_α_eV_Å": "under 0.05"}, "ground_state": {"method": "r²SCAN", "program": "dft", "energy_above_hull_meV_per_atom": 2, "magnetic_order": "none"}, "notes_on_the_results": {"notes": ["Without the coupling, neither edge is a threefold level that lies clear of the other bands, so no split-off energy is given.", "Spins at the valence edge: the band's two branches lie within 1 meV of each other. Near the zone-boundary point k = (0.5, 0.5, 0) they have no splitting that is linear in k, or one with a coefficient under 0.05 eV Å. The fit gives about 0.044, which is too small to be resolved here.", "Spins at the conduction edge: the band's two branches lie within 1 meV of each other. Near Γ they have no splitting that is linear in k, or one with a coefficient under 0.05 eV Å. The fit gives about 0.028, which is too small to be resolved here."]}, "run_times": {"this_property": ["r²SCAN+SOC single point with band energies (7 atoms, 4×4×4 k-mesh, with a search for the band edges over many further k-points): 15 s on 16 vCPUs (AMD EPYC)."]}}